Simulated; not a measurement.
{"formula": "K2AmTe3O12", "space_group": "R-3m", "property": "magnetic ground state among collinear orders", "method": {"name": "r²SCAN", "program": "dft", "known_error": "On compounds of Ce, Yb and the actinides in our tests, it told rightly whether a magnet has a net moment or is an antiferromagnet in 29 of 41, and gave moments to 30 of 43 that have no magnetic order."}, "notes": ["The moments are spins alone, and a site's is that within a sphere whose radius is about 0.4 of its atom's shortest bond.", "A label such as O2 counts that element's sites, in the structure's order.", "The values with spin–orbit coupling rest on a further run, with no atom moved and the spins started along c. All the others leave it out.", "Nearly all the compounds of Am from which the hull is built are copies of like elements' compounds, so a missing competing phase is likelier than usual.", "A partly filled 5f shell has several states in r²SCAN, and a calculation can end in one that is up to 0.1 eV per atom above the lowest, with another gap and another ranking of the magnetic orders. In our tests against measurement, r²SCAN bound trivalent americium too weakly, by about 0.8 eV for each Am atom, and tetravalent by 0.4. So it can make americium divalent where it really isn't.", "The moments on americium are the spins alone, without the orbital moment, which opposes the spin and is usually as large or larger. The real moments on americium, and their order, may be quite different, or they may vanish.", "r²SCAN puts the filled 5f levels of americium too high and the empty ones too low, so the real gap may be much wider than r²SCAN's, as it was by 1.5 to 2 eV in our tests of three dioxides.", "With spin–orbit coupling a gap in r²SCAN is usually too narrow, so it needn't be nearer the real one than the gap without."], "caution": "Some of these results are doubtful; see the notes after them.", "structure": {"cell": {"a": 7.244, "c": 19.11}, "sites": [["K", "6c", 0, 0, 0.395], ["Am", "3a", 0, 0, 0], ["Te", "9d", 0.5, 0, 0.5], ["O", "18h", 0.1327, 0.8673, 0.1848], ["O", "18h", 0.1375, 0.8625, 0.9297]], "relaxed_in": "r²SCAN", "starting_structure": "a guess, made by putting other elements into another crystal's structure, with its cell estimated from like compounds, by learned potentials and a fit to DFT's volumes"}, "values": {"magnetic_order": "antiferromagnetic", "kind_of_order_is_decided_in_this_method": true, "net_moment_μB_per_formula_unit": 0.0, "site_moments_μB": {"Am": [4.55, -4.55], "O2": [0.04, -0.04]}, "with_spin_orbit": {"sizes_of_spin_moments_μB": {"Am": 4.38}}, "without_it_on_the_same_k_points": {"sizes_of_spin_moments_μB": {"Am": 4.55}}, "list_of_orders": [{"order": "the ground state's order (spins opposed in 2/3 of the Am–Am pairs at 7.24 Å and 2/3 at 7.62 Å)", "energy_meV_per_magnetic_atom": -2.8}, {"order": "spins opposed in none of the Am–Am pairs at 7.24 Å and all at 7.62 Å", "energy_meV_per_magnetic_atom": -2.4}, {"order": "spins opposed in 2/3 of the Am–Am pairs at 7.24 Å and 1/3 at 7.62 Å", "energy_meV_per_magnetic_atom": -2.0}, {"order": "parallel spins", "energy_meV_per_magnetic_atom": 0}]}, "ground_state": {"method": "r²SCAN", "program": "dft", "energy_above_hull_meV_per_atom": 0}, "notes_on_the_results": {"notes": ["By their coarse meshes of k-points, the list's energies can be several meV off.", "Spins are opposed in 2/3 of the Am–Am pairs at 7.24 Å and in 2/3 at 7.62 Å. The spins form alternating (012) layers, 5.2 Å apart. With its spins parallel, the net moment is 5.00 μB per formula unit, which counts the spin outside the spheres too.", "This is the lowest state found from four collinear starts. The list's distances and energies, per Am, are from rougher runs with fewer k-points, on the structure relaxed from parallel spins. With the full k-points, and relaxed only where that promised a gain, this state lies 2.8 meV per Am below parallel spins. Relaxing this order promised next to no gain, so its structure is the one to which the parallel start relaxed.", "The ground state's band edges weren't searched for again with spin–orbit coupling, so its gap with that may be too wide."]}}